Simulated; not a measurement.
{"formula": "Y2SiO5", "space_group": "C2/c", "property": "lattice thermal conductivity", "of": {"temperature_K": 600}, "method": {"name": "the phonons' Boltzmann equation with three-phonon, four-phonon and isotope scattering, and wave-like tunnelling between branches, on forces from r²SCAN", "program": "The DFT code, phono3py 4.13 and FourPhonon 1.3, with our own scripts for the force constants", "known_error": "In our test of r²SCAN near 300 K on 44 crystals that are bonded in three dimensions, it lay typically 13% above single crystals' measured values and 50% above polycrystals', and one in ten was off by a factor of 2."}, "notes": ["The conductivity is a mean over directions, for the perfect lattice as it is at 0 K, whether or not that survives to this temperature.", "The force constants were fitted to the forces in 70 randomly displaced supercells, with Born charges found by perturbation theory with r²SCAN.", "The strongest bonds set the cubic forces' share, which says little of a loosely held atom.", "The carriers' medians are weighted by the heat that each mode carries, and that of the free path needn't be the product of the other two. These medians follow whichever modes still carry the heat, so more scattering can raise them.", "Branches are counted from the lowest at each wavevector.", "The phonons' mesh has 210 wavevectors, and a listed mode's share of the heat is that of all its equivalent wavevectors together. The modes nearest Γ also stand for the longer waves that the mesh misses, so their shares, and those of the lowest frequencies, depend on the mesh.", "Tunnelling between branches is in the conductivity, and is left out of the shares of the heat and of the medians. Tunnelling isn't calculated again for any figure in grains, with one isotope or without four-phonon scattering.", "The grains' walls are taken to scatter every phonon.", "Wavevectors q are in the reciprocal axes of the conventional cell.", "The remaining notes are on the crystal's structure and ground state.", "The gap in r²SCAN is typically 20 to 30% too narrow, by our tests."], "values": {"conductivity_W_per_m_K": 2.2, "conductivity_by_axis_W_per_m_K": {"a": 2.2, "b": 2.2, "c": 2.1}, "isotopically_pure_conductivity_W_per_m_K": 2.2, "conductivity_in_100_nm_grains_W_per_m_K": 1.9, "lattice_thermal_diffusivity_mm2_per_s": 0.78, "isochoric_heat_capacity_MJ_per_m3_K": 2.78, "heat_carriers": {"median_free_path_nm": 11, "median_speed_km_per_s": 3.1, "median_lifetime_ps": 3.2, "percent_of_heat_capacity_that_carries_half_the_heat": 0.57}, "frequency_below_which_heat_is_carried_cm-1": {"50%": 59, "90%": 226}, "percent_of_heat_by_frequency_cm-1": {"0 to 50": 40, "50 to 100": 34, "100 to 150": 10, "150 to 200": 4, "200 to 250": 2, "250 to 300": 1, "300 to 350": 1, "350 to 400": 1, "400 to 450": 1, "over 450": 5}, "percent_of_heat_by_branch": {"1": 28, "2": 29, "3": 11, "4": 4, "5": 2, "6": 2, "7 to 96": 24}, "modes_that_carry_the_most_heat": [{"branch": 2, "at": "q = (1/3, 0, −1/5)", "equivalent_wavevectors": 2, "frequency_cm-1": 29, "speed_km_per_s": 3.6, "lifetime_ps": 28, "percent_of_heat": 4.4}, {"branch": 2, "at": "q = (0, 0, 1/5)", "equivalent_wavevectors": 2, "frequency_cm-1": 30, "speed_km_per_s": 4.5, "lifetime_ps": 19, "percent_of_heat": 4.2}, {"branch": 1, "at": "q = (0, 1/7, 1/5)", "equivalent_wavevectors": 4, "frequency_cm-1": 37, "speed_km_per_s": 4.0, "lifetime_ps": 12, "percent_of_heat": 3.6}, {"branch": 2, "at": "q = (0, 1/7, 0)", "equivalent_wavevectors": 2, "frequency_cm-1": 28, "speed_km_per_s": 3.8, "lifetime_ps": 20, "percent_of_heat": 3.1}, {"branch": 1, "at": "q = (1/3, 0, 0)", "equivalent_wavevectors": 2, "frequency_cm-1": 34, "speed_km_per_s": 3.6, "lifetime_ps": 20, "percent_of_heat": 3.0}, {"branch": 1, "at": "q = (1/3, 1/7, −1/5)", "equivalent_wavevectors": 4, "frequency_cm-1": 38, "speed_km_per_s": 3.5, "lifetime_ps": 9.4, "percent_of_heat": 2.3}, {"branch": 2, "at": "q = (1/3, 1/7, −1/5)", "equivalent_wavevectors": 4, "frequency_cm-1": 42, "speed_km_per_s": 3.6, "lifetime_ps": 8.4, "percent_of_heat": 2.2}, {"branch": 1, "at": "q = (0, 1/7, 0)", "equivalent_wavevectors": 2, "frequency_cm-1": 21, "speed_km_per_s": 2.9, "lifetime_ps": 24, "percent_of_heat": 2.2}], "heat_capacity_weighted_anharmonic_linewidth_percent_of_frequency": 3.8, "cubic_forces_at_classical_thermal_displacements_percent_of_harmonic": 19, "four_phonon_percent_of_heat_carrying_phonons_scattering": 14, "tunnelling_percent_of_conductivity": 32}, "structure": {"cell": {"a": 14.431, "b": 6.739, "c": 10.426, "beta": 122.2}, "sites": [["Y", "8f", 0.0367, 0.2446, 0.4653], ["Y", "8f", 0.1416, 0.1234, 0.8352], ["Si", "8f", 0.1814, 0.4094, 0.3075], ["O", "8f", 0.0178, 0.0954, 0.8974], ["O", "8f", 0.0898, 0.4978, 0.1415], ["O", "8f", 0.1191, 0.2133, 0.3206], ["O", "8f", 0.2036, 0.1466, 0.6751], ["O", "8f", 0.2005, 0.4319, 0.9371]], "relaxed_in": "r²SCAN", "starting_structure": "a measured one from the Crystallography Open Database"}, "ground_state": {"method": "r²SCAN", "program": "dft", "energy_above_hull_meV_per_atom": 0, "magnetic_order": "none"}, "notes_on_the_results": {"notes": ["The conductivity would be 12% higher without four-phonon scattering, and unchanged in the relaxation-time approximation.", "Our own correction for the longest sound waves, which phono3py's mesh samples poorly, gives 12% of the conductivity.", "A separate calculation of its harmonic spectrum, by frozen waves, found no imaginary mode at its own wavevectors."]}, "run_times": {"this_property": ["Drawing of randomly displaced supercells: 4 s on 4 vCPUs (AMD EPYC).", "r²SCAN single point, 60 runs: from 17 s (96 atoms, 2 k-points) to 6.5 min (160 atoms, 4 k-points) on 4 vCPUs, summing to 52 min.", "r²SCAN single point, 7 runs (160 atoms): from 12 s (2 k-points) to 36 s (4 k-points) on 16 vCPUs (AMD EPYC), summing to 3.0 min.", "r²SCAN single point, 7 runs (4 k-points): from 3 s (128 atoms) to 3 s (160 atoms) on one H100 GPU, summing to 21 s.", "r²SCAN DFPT permittivity and Born charges with their ground state (32 atoms, 30 k-points, 30-point k-mesh for the density and further k-points of its own for the field's response): 14 s on 16 vCPUs (AMD EPYC).", "phono3py and FourPhonon, phonon Boltzmann transport with three-phonon scattering and randomly sampled four-phonon processes, after a fit of force constants to given forces (32 atoms, 210 three-phonon q-points): 14 min on 16 vCPUs (AMD EPYC).", "Together these used 8.0 vCPU-hours and 21 s of an H100."]}}